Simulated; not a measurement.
{"formula": "C18H16S2", "space_group": "P-1", "property": "spin–orbit splittings at the band edges", "method": {"name": "r²SCAN with spin–orbit coupling", "program": "dft", "known_error": "In our tests on 11 semiconductors with no atom heavier than tellurium, r²SCAN's split-off energies were typically 5% under the measured ones (in Carrier and Wei, arXiv:cond-mat/0403409), while its gaps are usually too narrow, and its spin splittings have had only one test against measurement (Sakano et al., arXiv:1205.3005)."}, "notes": ["The bands, and so the gap, were made self-consistent with spin–orbit coupling, with no atom moved.", "The crystal has an inversion, which with time reversal keeps every level twofold, so no band's spins are split.", "Coordinates of k are in the reciprocal axes of the conventional cell."], "caution": "The crystal's structure or ground state is in some doubt; see the notes after the results.", "values": {"r²SCAN_gap_without_the_coupling_eV": 1.82, "r²SCAN_gap_with_the_coupling_eV": 1.82, "valence_top_at": "zone-boundary point k = (0, 0, 0.5)", "conduction_bottom_at": "near k = (−0.01, 0.35, 0.29)", "valence_spin_splitting_meV": 0, "valence_spin_splitting_coefficient_α_eV_Å": 0, "conduction_spin_splitting_meV": 0, "conduction_spin_splitting_coefficient_α_eV_Å": 0}, "structure": {"cell": {"a": 3.895, "b": 9.124, "c": 9.782, "alpha": 106, "beta": 89.51, "gamma": 96.9}, "sites": [["C", "2i", 0.0416, 0.1035, 0.1943], ["C", "2i", 0.0558, 0.9858, 0.0647], ["C", "2i", 0.0714, 0.7567, 0.8016], ["C", "2i", 0.0725, 0.6328, 0.6645], ["C", "2i", 0.1793, 0.8424, 0.0589], ["C", "2i", 0.1827, 0.7336, 0.9283], ["C", "2i", 0.2945, 0.9036, 0.3167], ["C", "2i", 0.2974, 0.8066, 0.1856], ["C", "2i", 0.4239, 0.6543, 0.1709], ["H", "2i", 0.1882, 0.4023, 0.3834], ["H", "2i", 0.1692, 0.5316, 0.681], ["H", "2i", 0.2338, 0.6721, 0.586], ["H", "2i", 0.2223, 0.5582, 0.1274], ["H", "2i", 0.2799, 0.6258, 0.9225], ["H", "2i", 0.3791, 0.8728, 0.4093], ["H", "2i", 0.3581, 0.3611, 0.9008], ["H", "2i", 0.5087, 0.6466, 0.2744], ["S", "2i", 0.1602, 0.0832, 0.36]], "relaxed_in": "r²SCAN+rVV10", "starting_structure": "a measured one from the Crystallography Open Database"}, "ground_state": {"method": "r²SCAN+rVV10", "program": "dft", "energy_above_hull_meV_per_atom": 124, "magnetic_order": "none"}, "notes_on_the_results": {"notes": ["Without the coupling, neither edge is a threefold level that lies clear of the other bands, so no split-off energy is given.", "The remaining notes are on the crystal's structure and ground state.", "In our tests on crystals of molecules, so narrow a gap in r²SCAN+rVV10 was typically 25 to 40% narrower than HSE06's, which may itself be too narrow."]}, "run_times": {"this_property": ["r²SCAN single point, 2 runs (36 atoms): 5 s (36 k-points) and 10 s (120 k-points) on 16 vCPUs (AMD EPYC).", "r²SCAN single point with band energies, 3 runs (36 atoms, 36 k-points): from 5 s (bands at 15 k-points) to 10 s (bands at 117 k-points) on 16 vCPUs (AMD EPYC), summing to 22 s.", "r²SCAN+SOC single point with band energies (36 atoms, 36 k-points, with a search for the band edges over many further k-points): 15 s on 16 vCPUs (AMD EPYC).", "Together these used 14 vCPU-minutes."]}}